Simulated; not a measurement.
{"formula": "Y2Rh5Zn2Sb", "space_group": "P4/mbm", "property": "relaxed structure and formation energy", "method": {"name": "r²SCAN", "program": "dft", "known_error": "On alloys and other crystals with few anions or none in our tests, it missed measured formation enthalpies by 0.05 eV per atom and volumes by 1.5% on average. Its competing phases and elements may have used any of our builds. Put on one zero, their energies agreed within 0.13 meV per atom in nine of ten, but about one magnetic run in fifty ended in another state."}, "notes": ["A learned potential took the relaxation's first steps, and DFT finished it. No distortion of lower symmetry was looked for, except any that an order of spins or orbitals brings, so the crystal may be unstable against one.", "The values with spin–orbit coupling rest on a further run, with no atom moved. All the others leave it out.", "The hull is built from a list of measured and predicted phases of these elements, in the same method. Most of those were relaxed by a learned potential and then loosely by DFT, which in a few left the potential's cell as it was.", "In our tests the cohesive energies of 22 transition metals missed by 0.4 eV per atom on average, and a compound carries its elements' errors in proportion.", "The states at the Fermi level are averaged over about 0.1 eV.", "A label such as Rh1 counts that element's sites, in the structure's order.", "Our list of phases has no other structure of this formula, so none was compared."], "structure": {"cell": {"a": 9.635, "c": 3.618}, "sites": [["Y", "4g", 0.1737, 0.6737, 0], ["Rh", "2c", 0, 0.5, 0.5], ["Rh", "8j", 0.0681, 0.2056, 0.5], ["Zn", "4g", 0.3765, 0.8765, 0], ["Sb", "2a", 0, 0, 0]], "relaxed_in": "r²SCAN", "before_relaxation": {"source": "a calculated one from the Alexandria database", "space_group": "P4/mbm", "cell": {"a": 9.726, "c": 3.646}, "sites": [["Y", "4g", 0.1737, 0.6737, 0], ["Rh", "2c", 0, 0.5, 0.5], ["Rh", "8j", 0.0669, 0.2051, 0.5], ["Zn", "4g", 0.376, 0.876, 0], ["Sb", "2a", 0, 0, 0]]}}, "values": {"formation_energy_eV_per_atom": -0.722, "energy_above_hull_meV_per_atom": 20, "cohesive_energy_eV_per_atom": 4.82, "band_gap_eV": 0.0, "states_at_fermi_level_per_eV_per_atom": 0.43, "unenhanced_sommerfeld_coefficient_mJ_per_K2_per_mol_of_atoms": 1.01, "density_g_per_cm3": 9.34, "volume_Å3_per_atom": 16.79, "magnetic_order": "none", "formation_energy_with_spin_orbit_eV_per_atom": -0.718, "band_gap_with_spin_orbit_eV": 0.0, "states_at_fermi_level_with_spin_orbit_per_eV_per_atom": 0.42, "dimensions_of_bonding": 3, "is_polar": false, "nearest_neighbours_Å": {"Rh–Zn": 2.47, "Rh–Sb": 2.76, "Y–Zn": 2.76}, "neighbours": {"Y": "3 Zn (1 at 2.76 and 2 at 2.90 Å), 10 Rh (2 at 2.98, 4 at 3.09 and 4 at 3.17 Å), 2 Sb at 3.56 Å and 2 Y at 3.62 Å", "Rh1": "4 Zn at 2.47 Å, 4 Rh at 2.91 Å and 4 Y at 2.98 Å", "Rh2": "2 Zn at 2.50 Å (93° apart), 2 Sb at 2.76 Å, 4 Rh (1 at 2.91, 2 at 2.95 and 1 at 3.08 Å) and 4 Y (2 at 3.09 and 2 at 3.17 Å)", "Zn": "6 Rh (2 at 2.47 and 4 at 2.50 Å) and 3 Y (1 at 2.76 and 2 at 2.90 Å)", "Sb": "8 Rh at 2.76 Å [cube]"}, "shortest_distances_of_other_pairs_Å": {"Zn–Zn": 3.36, "Sb–Sb": 3.62, "Zn–Sb": 3.82}, "lowest_mixture_of_other_formulas": [{"formula": "YRh2", "space_group": "Fd-3m", "share_of_atoms": 0.346, "formation_energy_eV_per_atom": -0.774, "structure_is_from": "the Materials Project"}, {"formula": "YRhSb", "space_group": "Pnma", "share_of_atoms": 0.254, "formation_energy_eV_per_atom": -1.116, "structure_is_by_analogy": true}, {"formula": "Rh3Zn4", "space_group": "R-3", "share_of_atoms": 0.215, "formation_energy_eV_per_atom": -0.451, "structure_is_from": "Alexandria"}, {"formula": "Rh6Zn5Sb", "space_group": "Immm", "share_of_atoms": 0.185, "formation_energy_eV_per_atom": -0.505, "structure_is_from": "Alexandria"}], "energy_above_that_mixture_meV_per_atom": 20}, "notes_on_the_results": {"notes": ["The formation energy is relative to hcp Y (ferromagnetic in r²SCAN, unlike the real metal; the moments lower that metal by about 40 meV per Y atom), fcc Rh, hcp Zn and rhombohedral Sb.", "No lower state came from starting with parallel spins."]}, "run_times": {"relaxation_and_ground_state": ["The learned potential PET-MAD, first guess at the structure, which DFT may not use (20 atoms): 9 s on 4 vCPUs (AMD EPYC).", "r²SCAN single point, 4 runs (20 atoms): from 23 s (90 k-points, light settings) to 41 s (90 k-points, spin-polarised, light settings) on 4 vCPUs (Intel Xeon), summing to 2.4 min.", "r²SCAN single point (20 atoms, 252 k-points): 7 s on 16 vCPUs (AMD EPYC).", "r²SCAN relaxation (20 atoms, 108 k-points, 5 steps): 8 s on 16 vCPUs (AMD EPYC).", "r²SCAN single point with band energies (20 atoms, 126 k-points, bands at 96 k-points): 28 s on 16 vCPUs (Intel Xeon).", "r²SCAN single point with density of states (20 atoms, 72 k-points, 576-point k-mesh for the density of states): 20 s on 16 vCPUs (Intel Xeon).", "r²SCAN+SOC single point with density of states (20 atoms, 72 k-points, 576-point k-mesh for the density of states): 34 s on 16 vCPUs (AMD EPYC).", "Together these used 36 vCPU-minutes."]}}